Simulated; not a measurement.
{"formula": "Zr6RhCu5", "space_group": "Cmmm", "property": "magnetic moments under pressure", "method": {"name": "r²SCAN, from cells of slightly less and more volume with the shape and atoms relaxed, at 0 K", "program": "dft", "known_error": "In our tests of r²SCAN on three strongly magnetic metals, the net moment's fall with pressure was within 12% of the measured one in two of them, but three times too small in YFe₂, and in 29 crystals whose d ln m/d ln V was 1 or more, another meta-GGA found no magnetic order in half, and typically differed by a factor of two in the rest."}, "caution": "The crystal's structure or ground state is in some doubt; see the notes after the results.", "structure": {"cell": {"a": 4.59, "b": 13.813, "c": 6.572}, "sites": [["Zr", "4k", 0, 0, 0.25], ["Zr", "8n", 0, 0.3327, 0.2515], ["Rh", "2b", 0.5, 0, 0], ["Cu", "2c", 0.5, 0, 0.5], ["Cu", "4i", 0, 0.1691, 0], ["Cu", "4j", 0, 0.1638, 0.5]], "relaxed_in": "r²SCAN", "starting_structure": "a calculated one from the Alexandria database"}, "values": {"log_moment_slope_with_log_volume": 4.34, "hydrostatic_bulk_modulus_GPa": 131}, "ground_state": {"method": "r²SCAN", "program": "dft", "energy_above_hull_meV_per_atom": 57, "magnetic_order": "ferromagnetic", "kind_of_order_is_decided_in_this_method": false}, "notes_on_the_results": {"notes": ["With 2% less and more volume (steps of 0.02 in ln V), and the shape and atoms relaxed, in the same magnetic order, the pressure changes by +2.72 and −2.50 GPa, which is a bulk modulus of 131 GPa. Each 1% of volume changes a by 0.33%, b by 0.37% and c by 0.30%.", "The integral of the spin density's size, which is 0.24 μB per atom, changes by −9.10% when squeezed and by +8.24% when stretched, so d ln m/d ln V is 4.34. The net moment changes by −0.223 and +0.197 μB per formula unit.", "The remaining notes are on the crystal's structure and ground state.", "The magnetic order is undecided, since the lowest states are too close to rank with confidence. DFT often gives a metal weak moments that the real one lacks, so this one's may not be real."]}, "run_times": {"this_property": ["r²SCAN relaxation in a fixed cell, 6 runs (12 atoms, 432 k-points, spin-polarised): from 27 s (3 steps) to 38 s (4 steps) on 16 vCPUs (AMD EPYC), summing to 3.4 min."]}}